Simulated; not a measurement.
{"formula": "MnGaMoO6", "space_group": "P4_2nm", "property": "magnetic ordering temperature, exchange couplings and magnons", "method": {"name": "r²SCAN+U (U = 1.7 eV on Mn and 2.7 eV on Mo) fit to collinear orders' energies, with a classical Monte Carlo", "program": "The DFT code and UppASD 6.0.2", "known_error": "On oxides and fluorides with a U it was mostly too low, and came within a quarter of the measured ordering temperature for 7 of 9 in our first test but only 1 of 11 in a second, where it gave 0.1 to 2 times the measured one, and it was far too high for a ferromagnetic iodide."}, "notes": ["The couplings are from the energies of collinear orders, with the relaxed crystal held. 23 runs were made, in cells of up to 36 atoms. The k-meshes have 50 to 100 points.", "The Curie–Weiss temperature is much rougher than an ordering temperature, and can have the wrong sign where couplings compete.", "A coupling's neighbours are the number of such pairs that an atom of its first site has, on average.", "With a U the couplings and magnons may still be too strong. Classical spins order too low, which can hide that in the temperature.", "The remaining notes are on the crystal's structure and ground state.", "The gap in r²SCAN+U may be too narrow, but a U on Mo or W can also open a gap in a crystal that is really a metal.", "r²SCAN+U can choose the wrong magnetic order, or give one to a crystal that really has none."], "caution": "The crystal's structure or ground state is in some doubt; see the notes after the results.", "structure": {"cell": {"a": 4.508, "c": 8.978}, "sites": [["Mn", "2a", 0, 0, 0], ["Ga", "2a", 0, 0, 0.334], ["Mo", "2a", 0, 0, 0.6672], ["O", "4c", 0.1918, 0.1918, 0.8383], ["O", "4c", 0.1959, 0.1959, 0.1632], ["O", "4c", 0.2002, 0.2002, 0.4995]], "relaxed_in": "r²SCAN+U (U = 1.7 eV on Mn and 2.7 eV on Mo)", "starting_structure": "a calculated one from the Alexandria database"}, "values": {"curie_temperature_K": 125, "mean_field_temperature_K": 253, "curie_weiss_temperature_K": 156, "model_keeps_the_order": true, "magnon_bandwidth_meV": 188, "spin_wave_stiffness_meV_Å2": 87, "exchange_stiffness_pJ_per_m": 1.5, "mean_spins_with_what_they_induce_μB": {"Mn": 3.0, "Mo": 1.0}, "chief_couplings": [{"pair": "Mn–Mo", "distance_Å": 2.99, "neighbours": 1, "J_meV": 33.9}, {"pair": "Mn–Mo", "distance_Å": 3.52, "neighbours": 2, "J_meV": 15.8}, {"pair": "Mn–Mo", "distance_Å": 3.52, "neighbours": 2, "J_meV": 2.2}, {"pair": "Mn–Mo", "distance_Å": 5.41, "neighbours": 4, "J_meV": 0.18}, {"pair": "Mn–Mn", "distance_Å": 4.51, "neighbours": 4, "J_meV": -0.9}, {"pair": "Mn–Mn", "distance_Å": 5.51, "neighbours": 4, "J_meV": 0.39}, {"pair": "Mn–Mn", "distance_Å": 5.51, "neighbours": 4, "J_meV": 0.25}, {"pair": "Mo–Mo", "distance_Å": 4.51, "neighbours": 4, "J_meV": -0.27}, {"pair": "Mo–Mo", "distance_Å": 5.51, "neighbours": 4, "J_meV": -0.7}, {"pair": "Mo–Mo", "distance_Å": 5.51, "neighbours": 4, "J_meV": -0.5}, {"pair": "Mo–Mo", "distance_Å": 6.38, "neighbours": 2, "J_meV": -1.6}]}, "ground_state": {"method": "r²SCAN+U", "program": "dft", "energy_above_hull_meV_per_atom": 39, "magnetic_order": "ferromagnetic"}, "notes_on_the_results": {"notes": ["They are fitted to E = −Σ J e·e over pairs of unit vectors, so a positive J favours parallel spins. There are 15 couplings, out to 7.5 Å, which take in those of longer bonds. Of the couplings, 4 are too small to tell from none, and taken as none. The fit has no separate term for 5 bonds within that reach, the shortest at 6.38 Å, so their couplings are either missing or taken in by others. The fit misses the energies by 0.30 meV per spin, where those energies span 71 meV per spin.", "All of one atom's couplings add up to: Mn +69.5, Mo +61.2 meV.", "In the model this order is stable against every small turn, so no spiral, canting or other order lies lower.", "The magnons are from linear spin-wave theory without anisotropy. Their stiffness is the geometric mean of three principal values that run from 63 to 160 meV Å².", "With the same couplings, quantum spins that all had one S would have mean-field and Curie–Weiss temperatures (S + 1)/S times as large as these classical ones. But the model's moments differ in size, and if the real spins do too, no such factor holds.", "The remaining notes are on the crystal's structure and ground state.", "The gap depends on the magnetic order: on the k-points of the final runs in r²SCAN+U, an order with opposed spins at +1.6 meV per Mn or Mo atom has a gap about 0.5 eV wider than the given order's."]}, "run_times": {"this_property": ["r²SCAN+U single point, 5 runs (18 atoms, 100 k-points, spin-polarised): 27 to 46 s each on 4 vCPUs (AMD EPYC), summing to 3.0 min.", "r²SCAN+U single point, 18 runs (36 atoms, spin-polarised): from 15 s (75 k-points) to 68 s (60 k-points) on 16 vCPUs (AMD EPYC), summing to 8.2 min.", "UppASD, classical Heisenberg Monte Carlo temperature scan with the model's ground state and spin waves (4 spins and 44 couplings per cell, supercells of some thousands of spins): 17 s on 16 vCPUs (AMD EPYC).", "Together these used 2.5 vCPU-hours."]}}